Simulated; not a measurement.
{"series": "Ions by the loss of X from Fe(CO)4X2, in the gas", "what_changes": "the ligand X", "about": "These values are gathered from the members' own records, and the series may have further members that aren't given here. A pair of members is compared in the methods that have both. The methods disagree on it if two put it in opposite orders, each by more than any stated margin, and it's otherwise too close to tell if one is within that margin. Signs are counted likewise. A percentage is null where the mean size is within the margin. Agreement between methods doesn't show that they're right.", "quantities": [{"quantity": "the threshold at 0 K of dissociative attachment, with the electron on what is lost, in eV", "methods_and_checks": ["A threshold is the least energy that an electron has to bring for the parts at rest, with no barrier or resonance calculated, and a negative one means that the step gives out energy. Single points in PySCF, in a triple-zeta basis with diffuse functions (quadruple zeta for CCSD(T)), on ωB97X-D3(BJ) structures, with a shared spin–orbit shift and, unless the value is vertical, zero-point energy. A member may never have been made. Each ion has the lowest form that any start reached. Other isomers weren't searched for, and may lie lower. Thresholds of attachment aren't checked against measurements."], "members": [{"member": "e⁻ + FeH2(CO)4 → FeH(CO)4 + H⁻ (X = H)", "ωB97M-V": 2.0, "PBE0-D3(BJ)": 2.03, "r²SCAN-D4": 2.08, "B2GP-PLYP-D3(BJ)": 2.17}, {"member": "e⁻ + FeF2(CO)4 → FeF(CO)4 + F⁻ (X = F)", "note": "The methods disagree on the spin of FeF2(CO)4: the quintet is lower in ωB97M-V, by up to 0.15 eV. The relaxed FeF2(CO)4 is taken as the singlet in every method. The double hybrid lies 0.75 eV outside the other functionals' range for this value. Either side may be wrong, as where one determinant describes a species badly.", "PBE0-D3(BJ)": -0.13, "r²SCAN-D4": 0.01, "B2GP-PLYP-D3(BJ)": -0.88}, {"member": "e⁻ + FeCl2(CO)4 → FeCl(CO)4 + Cl⁻ (X = Cl)", "ωB97M-V": -0.83, "PBE0-D3(BJ)": -1.12, "r²SCAN-D4": -1.24, "B2GP-PLYP-D3(BJ)": -1.82}, {"member": "e⁻ + FeBr2(CO)4 → FeBr(CO)4 + Br⁻ (X = Br)", "ωB97M-V": -1.02, "PBE0-D3(BJ)": -1.27, "r²SCAN-D4": -1.39, "B2GP-PLYP-D3(BJ)": -1.91}, {"member": "e⁻ + FeI2(CO)4 → FeI(CO)4 + I⁻ (X = I)", "ωB97M-V": -1.21, "PBE0-D3(BJ)": -1.38, "r²SCAN-D4": -1.53, "B2GP-PLYP-D3(BJ)": -1.87}]}, {"quantity": "the threshold at 0 K of dissociative ionisation, in eV", "methods_and_checks": ["A threshold is the least energy that an electron has to bring for the parts at rest, with no barrier or resonance calculated, and a negative one means that the step gives out energy. Single points in PySCF, in a triple-zeta basis with diffuse functions (quadruple zeta for CCSD(T)), on ωB97X-D3(BJ) structures, with a shared spin–orbit shift and, unless the value is vertical, zero-point energy. A member may never have been made. Each ion has the lowest form that any start reached. Other isomers weren't searched for, and may lie lower. The check that follows covers only the members that are marked as within it. On 16 measured thresholds of dissociative ionisation (of halomethanes, three hydrides and three carbonyls), ωB97M-V is off by a mean of 0.25 eV (2.1%), which passes the limit of 3% that was set beforehand, as do its trends."], "members": [{"member": "e⁻ + FeH2(CO)4 → FeH(CO)4⁺ + H + 2 e⁻ (X = H)", "ωB97M-V": 10.44, "PBE0-D3(BJ)": 10.71, "r²SCAN-D4": 11.18, "B2GP-PLYP-D3(BJ)": 11.68}, {"member": "e⁻ + FeF2(CO)4 → FeF(CO)4⁺ + F + 2 e⁻ (X = F)", "note": "The methods disagree on the spin of FeF2(CO)4: the quintet is lower in ωB97M-V, by up to 0.15 eV. The relaxed FeF2(CO)4 is taken as the singlet in every method. The methods disagree on the spin of FeF(CO)4⁺: the singlet is lower in r²SCAN-D4, by up to 0.75 eV. The relaxed FeF(CO)4⁺ is taken as the quintet in every method. Its own record has more doubts.", "ωB97M-V": 10.94, "PBE0-D3(BJ)": 10.98, "r²SCAN-D4": 12.3, "B2GP-PLYP-D3(BJ)": 11.03}, {"member": "e⁻ + FeCl2(CO)4 → FeCl(CO)4⁺ + Cl + 2 e⁻ (X = Cl)", "note": "The quintet of FeCl(CO)4⁺ lies too close to its singlet to be sure of its spin.", "ωB97M-V": 10.68, "PBE0-D3(BJ)": 10.63, "r²SCAN-D4": 10.73, "B2GP-PLYP-D3(BJ)": 10.63}, {"member": "e⁻ + FeBr2(CO)4 → FeBr(CO)4⁺ + Br + 2 e⁻ (X = Br)", "note": "The quintet of FeBr(CO)4⁺ lies too close to its singlet to be sure of its spin.", "ωB97M-V": 10.13, "PBE0-D3(BJ)": 10.19, "r²SCAN-D4": 10.27, "B2GP-PLYP-D3(BJ)": 10.21}, {"member": "e⁻ + FeI2(CO)4 → FeI(CO)4⁺ + I + 2 e⁻ (X = I)", "note": "The spin–orbit shift, which is only rough for a transition metal's ions, is 0.31 eV for this value.", "ωB97M-V": 9.6, "PBE0-D3(BJ)": 9.69, "r²SCAN-D4": 9.68, "B2GP-PLYP-D3(BJ)": 9.8}], "agreement": {"margin": 0.05, "all methods": {"on_each_member's_sign": {"agree": 5, "disagree": 0}, "on_each_pair's_order": {"agree": 8, "disagree": 2}}, "PBE0-D3(BJ) against ωB97M-V": {"on_each_member's_sign": {"agree": 5, "disagree": 0}, "on_each_pair's_order": {"agree": 9, "disagree": 1}, "mean_difference": 0.082, "mean_absolute_difference_as_percent_of_the_mean_size": 1.0, "mean_absolute_difference_in_changes_between_members_as_percent_of_their_mean_size": 21.4}, "r²SCAN-D4 against ωB97M-V": {"on_each_member's_sign": {"agree": 5, "disagree": 0}, "on_each_pair's_order": {"agree": 9, "disagree": 1}, "mean_difference": 0.474, "mean_absolute_difference_as_percent_of_the_mean_size": 4.6, "mean_absolute_difference_in_changes_between_members_as_percent_of_their_mean_size": 101.5}, "B2GP-PLYP-D3(BJ) against ωB97M-V": {"on_each_member's_sign": {"agree": 5, "disagree": 0}, "on_each_pair's_order": {"agree": 8, "disagree": 2}, "mean_difference": 0.312, "mean_absolute_difference_as_percent_of_the_mean_size": 3.2, "mean_absolute_difference_in_changes_between_members_as_percent_of_their_mean_size": 83.6}}}, {"quantity": "the threshold at 0 K of dissociative attachment, with the electron on what remains, in eV", "methods_and_checks": ["A threshold is the least energy that an electron has to bring for the parts at rest, with no barrier or resonance calculated, and a negative one means that the step gives out energy. Single points in PySCF, in a triple-zeta basis with diffuse functions (quadruple zeta for CCSD(T)), on ωB97X-D3(BJ) structures, with a shared spin–orbit shift and, unless the value is vertical, zero-point energy. A member may never have been made. Each ion has the lowest form that any start reached. Other isomers weren't searched for, and may lie lower. Thresholds of attachment aren't checked against measurements."], "members": [{"member": "e⁻ + FeH2(CO)4 → FeH(CO)4⁻ + H (X = H)", "note": "ωB97M-V lies 0.39 eV outside the other functionals' range for this value, so the main value is unsure. In smaller compounds of transition metals where it did so, CCSD(T) usually lay towards the others. The double hybrid lies 1.33 eV outside the other functionals' range for this value. Either side may be wrong, as where one determinant describes a species badly.", "ωB97M-V": 0.54, "PBE0-D3(BJ)": 0.15, "r²SCAN-D4": -0.05, "B2GP-PLYP-D3(BJ)": -1.38}, {"member": "e⁻ + FeF2(CO)4 → FeF(CO)4⁻ + F (X = F)", "note": "The methods disagree on the spin of FeF2(CO)4: the quintet is lower in ωB97M-V, by up to 0.15 eV. The relaxed FeF2(CO)4 is taken as the singlet in every method. ωB97M-V lies 0.66 eV outside the other functionals' range for this value, so the main value is unsure. In smaller compounds of transition metals where it did so, CCSD(T) usually lay towards the others. Its own record has more doubts.", "PBE0-D3(BJ)": 0.81, "r²SCAN-D4": 0.63, "B2GP-PLYP-D3(BJ)": -1.06}, {"member": "e⁻ + FeCl2(CO)4 → FeCl(CO)4⁻ + Cl (X = Cl)", "note": "ωB97M-V lies 0.57 eV outside the other functionals' range for this value, so the main value is unsure. In smaller compounds of transition metals where it did so, CCSD(T) usually lay towards the others. The double hybrid lies 1.63 eV outside the other functionals' range for this value. Either side may be wrong, as where one determinant describes a species badly.", "ωB97M-V": 0.49, "PBE0-D3(BJ)": -0.08, "r²SCAN-D4": -0.51, "B2GP-PLYP-D3(BJ)": -2.14}, {"member": "e⁻ + FeBr2(CO)4 → FeBr(CO)4⁻ + Br (X = Br)", "note": "ωB97M-V lies 0.42 eV outside the other functionals' range for this value, so the main value is unsure. In smaller compounds of transition metals where it did so, CCSD(T) usually lay towards the others. The double hybrid lies 1.65 eV outside the other functionals' range for this value. Either side may be wrong, as where one determinant describes a species badly.", "ωB97M-V": -0.11, "PBE0-D3(BJ)": -0.53, "r²SCAN-D4": -0.94, "B2GP-PLYP-D3(BJ)": -2.59}, {"member": "e⁻ + FeI2(CO)4 → FeI(CO)4⁻ + I (X = I)", "note": "ωB97M-V lies 0.32 eV outside the other functionals' range for this value, so the main value is unsure. In smaller compounds of transition metals where it did so, CCSD(T) usually lay towards the others. The double hybrid lies 1.56 eV outside the other functionals' range for this value. Either side may be wrong, as where one determinant describes a species badly.", "ωB97M-V": -0.69, "PBE0-D3(BJ)": -1.0, "r²SCAN-D4": -1.44, "B2GP-PLYP-D3(BJ)": -3.0}]}]}